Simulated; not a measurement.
{"material": "amorphous SiO₂/largely crystalline HfO₂ with an oxide layer of 50% Ba and 50% Nd", "family": "dipole layers between amorphous silica and largely crystalline hafnia", "design": {"dopant": "Ba", "codopant": "Nd", "share": 50}, "added_cations_1e14_per_cm2": {"Ba": 3.63, "Nd": 3.63}, "method": "Learned potentials made this structure. NEP89 quenched the two films, and PET-MAD relaxed them, and then, with every mass set to 25 u, melted the middle of the stack at 5000 K, held it at 3200 K for 4.5 ps, cooled it to 1400 K in 9 ps and then to 100 K, and relaxed it. r²SCAN in our DFT code at 500 eV (PAW, Γ point, dipole correction) then relaxed it for up to 12 steps, towards 0.12 eV/Å. Atoms tagged 0 stayed where the potentials put them, and those tagged 2 moved as one body. The undoped stacks' and crystalline oxides' values were calculated beforehand in our DFT code, with the same PAW files. A threshold shift is the vacuum step of a blank, which is the same stack with a layer of HfO₂, less this stack's. The learned potential is poor for open 4f shells, so it melted La in place of Nd, and only the DFT relaxation tells the two apart. There Nd is trivalent, with its 4f electrons held in the core, so their levels are left out of the gap.", "check_against_measurements": "This method missed its check: for six elements, differences between mean shifts were 0.32 V off, where 0.25 was allowed and predicting no change gives 0.44. That supports a large change's direction, and not its size. The other quantities are unchecked. No measured shift was compared for Ba. No measured shift was compared for Nd.", "limits": "There is no silicon channel, gate metal or fixed charge, and the layer was put at the interface by hand. The potentials have no explicit long-range electrostatics. PET-MAD's energies favour large dipoles more than r²SCAN's do, so it probably exaggerates differences between layers. The slab's free faces can set its gap. The melt's height is fixed by an assumed volume for each oxide, which the added thickness mostly repeats.", "note": "This is one small glass. Its step scatters from glass to glass by 0.6 to 1.2 V, depending on the layer, so only the mean of many is a prediction. A state's shares are as our DFT code divides it among the atoms, and another division would give other shares.", "caution": "Some of these results are doubtful; see the notes after them.", "zero_of_the_shifts": "The blank only adds HfO₂ to HfO₂, which should shift nothing, yet its vacuum step lies 0.26 ± 0.05 V from that of the stack with no layer, for an unknown cause. So the zero of these shifts is unsure by about that much, and those from the blank were mostly more negative than the measured ones.", "threshold_shift_of_all_cells_V": {"mean": -1.04, "standard_error": 0.076, "cells": 128, "mean_from_the_stack_with_no_layer": -0.775}, "r2SCAN": {"vacuum_step_hafnia_less_silica_eV": -1.199, "slab_gap_eV": 4.362, "highest_filled_state_shares": {"Si": 0.0, "O": 0.93, "Hf": 0.05, "Nd": 0.0, "Ba": 0.01}, "lowest_empty_state_shares": {"Si": 0.02, "O": 0.52, "Hf": 0.12, "Nd": 0.31, "Ba": 0.03}, "threshold_shift_V": -0.714, "largest_force_left_eV_per_angstrom": 0.06, "dopants": {"Ba": {"effective_coordination_number": 5.93, "oxygen_bond_angstrom": 2.702, "share_of_its_oxygens_on_Si": 0.71, "share_of_its_oxygens_on_Hf": 0.38}, "Nd": {"effective_coordination_number": 4.67, "oxygen_bond_angstrom": 2.347, "share_of_its_oxygens_on_Si": 0.61, "share_of_its_oxygens_on_Hf": 0.44}}, "Si_O_Si_bridges": 40, "oxygens_on_one_Si": 16, "O_O_bonds": 0}, "structure_from_the_learned_potentials": {"cell_angstrom": [10.5, 10.5, 30.0], "elements": "Si Si O O O O Si Si O Si Si Si O O Si O O O O O Si Si Si O Si Si O O Si Si O Si O O O O O Si Si O O O O O O O O O O O Si O Si O O O Si O O O Si O O O O O O O O Si Si O O O O O O O O Hf Hf O Hf Hf O O Hf O O Hf Hf O O O Hf O O O O O O O Hf O O Hf Hf Hf Hf O O Hf Hf O O O Hf Hf O O O O O O Hf O O Hf Hf O O O O Hf O O Hf O O O Hf O Hf O Nd O Ba O O O Nd O O Ba O Nd Nd O Ba O O Ba", "tags": "010100010111011111010101011000001110111100011011101101011010000110011010122222112222222112211212121211111112222112212221112122121212211111221111111111111111111111", "positions_angstrom": [[0.085, 1.847, 6.502], [1.159, 8.307, 9.589], [5.733, 1.923, 9.164], [1.634, 4.857, 10.656], [9.48, 2.924, 5.871], [9.494, 8.159, 6.442], [8.336, 3.964, 6.498], [0.895, 8.95, 12.379], [6.788, 7.422, 6.212], [2.69, 3.752, 11.288], [6.838, 1.091, 9.993], [6.839, 4.251, 17.557], [6.843, 3.628, 5.923], [3.536, 7.592, 12.629], [4.879, 7.546, 11.641], [3.604, 4.512, 12.401], [5.909, 8.532, 12.373], [10.068, 9.833, 12.467], [8.656, 5.58, 6.393], [5.063, 5.434, 14.415], [0.212, 9.227, 6.793], [0.039, 4.754, 10.627], [4.4, 2.756, 8.769], [8.02, 6.945, 11.024], [8.275, 7.118, 6.874], [8.951, 6.819, 9.767], [1.663, 9.081, 10.931], [4.267, 8.167, 5.43], [3.259, 9.254, 6.181], [3.869, 7.798, 8.549], [1.657, 8.867, 6.07], [5.261, 3.991, 6.184], [7.759, 1.732, 13.973], [5.517, 6.035, 11.792], [0.621, 7.38, 12.823], [4.216, 2.88, 5.559], [7.947, 4.082, 18.837], [4.822, 0.131, 15.142], [5.115, 4.934, 12.9], [3.642, 3.292, 10.062], [1.594, 2.156, 5.953], [10.28, 0.24, 6.306], [2.362, 7.375, 8.977], [4.607, 7.843, 10.035], [4.379, 9.153, 14.584], [8.092, 7.309, 8.494], [8.344, 1.634, 9.644], [1.953, 2.621, 12.11], [6.688, 1.321, 11.635], [3.715, 9.208, 7.751], [6.418, 1.972, 13.114], [10.271, 7.703, 10.181], [5.203, 6.975, 6.11], [5.975, 3.522, 12.856], [8.313, 3.641, 8.078], [8.887, 7.103, 14.016], [10.026, 6.231, 13.255], [0.012, 2.103, 8.103], [9.772, 5.464, 9.395], [4.516, 6.73, 7.549], [3.172, 1.799, 6.23], [5.078, 5.465, 5.484], [3.427, 1.845, 7.841], [9.848, 5.157, 12.038], [10.067, 3.233, 10.335], [3.462, 0.288, 5.673], [4.916, 3.97, 7.796], [6.19, 10.302, 15.931], [6.896, 10.029, 9.797], [9.313, 2.744, 8.972], [3.088, 8.344, 14.013], [0.502, 9.185, 8.411], [10.407, 4.596, 19.488], [4.286, 4.294, 22.757], [1.81, 2.539, 24.514], [4.619, 6.044, 24.568], [9.868, 2.537, 24.569], [1.81, 6.041, 24.515], [5.638, 9.569, 20.735], [0.24, 4.091, 16.068], [3.176, 9.541, 23.041], [7.059, 9.542, 24.513], [5.764, 7.79, 24.143], [0.512, 4.286, 24.144], [4.286, 0.792, 22.757], [1.758, 7.792, 22.556], [0.511, 7.788, 24.143], [5.591, 6.021, 20.454], [0.181, 0.802, 18.944], [0.514, 0.787, 24.144], [8.427, 9.54, 23.041], [3.559, 0.772, 15.93], [0.463, 2.487, 20.751], [9.538, 0.788, 22.756], [4.194, 2.474, 19.274], [7.009, 7.787, 22.556], [2.46, 7.522, 15.258], [1.81, 9.539, 24.514], [0.401, 9.544, 20.65], [7.06, 6.043, 24.516], [5.398, 0.813, 18.858], [2.963, 9.586, 20.902], [6.656, 4.396, 20.529], [7.025, 3.162, 16.429], [5.631, 2.605, 20.694], [1.655, 7.923, 20.347], [1.643, 4.202, 20.439], [3.175, 6.043, 23.042], [5.761, 0.79, 24.144], [4.618, 9.54, 24.568], [7.056, 2.539, 24.513], [4.24, 9.616, 19.229], [9.516, 2.569, 19.343], [9.869, 6.038, 24.566], [1.759, 4.29, 22.558], [0.192, 5.321, 14.426], [8.425, 2.537, 23.042], [8.426, 6.038, 23.041], [4.616, 2.544, 24.569], [8.174, 0.818, 18.837], [2.972, 2.455, 20.948], [9.918, 5.83, 16.979], [9.536, 4.286, 22.757], [8.167, 2.5, 20.912], [3.176, 2.542, 23.041], [7.008, 0.79, 22.557], [0.611, 2.27, 15.1], [5.761, 4.292, 24.145], [9.468, 9.487, 19.172], [7.006, 4.292, 22.558], [8.157, 5.997, 20.765], [1.759, 0.792, 22.556], [9.537, 7.789, 22.754], [9.064, 6.083, 18.8], [5.355, 8.087, 18.69], [0.02, 7.493, 19.206], [6.825, 0.791, 20.421], [7.051, 5.814, 17.289], [4.287, 7.792, 22.755], [9.868, 9.538, 24.568], [1.55, 0.768, 20.483], [2.824, 3.917, 18.9], [6.632, 7.785, 20.296], [8.181, 9.598, 20.829], [1.3, 0.824, 16.843], [2.642, 8.359, 18.663], [3.779, 6.065, 17.734], [2.433, 6.073, 20.761], [2.838, 0.864, 18.844], [8.076, 7.929, 18.811], [7.894, 9.111, 11.602], [10.018, 9.599, 16.998], [5.472, 3.961, 18.44], [6.532, 7.39, 15.156], [5.166, 1.203, 13.894], [7.99, 1.154, 16.307], [0.233, 7.629, 15.818], [1.917, 9.443, 13.577], [3.172, 3.051, 14.518], [2.05, 4.342, 16.427], [9.877, 2.692, 17.339], [10.12, 1.904, 12.682]]}, "structure_after_r2SCAN": {"cell_angstrom": [10.5, 10.5, 30.0], "elements": "Si Si O O O O Si Si O Si Si Si O O Si O O O O O Si Si Si O Si Si O O Si Si O Si O O O O O Si Si O O O O O O O O O O O Si O Si O O O Si O O O Si O O O O O O O O Si Si O O O O O O O O Hf Hf O Hf Hf O O Hf O O Hf Hf O O O Hf O O O O O O O Hf O O Hf Hf Hf Hf O O Hf Hf O O O Hf Hf O O O O O O Hf O O Hf Hf O O O O Hf O O Hf O O O Hf O Hf O Nd O Ba O O O Nd O O Ba O Nd Nd O Ba O O Ba", "tags": "010100010111011111010101011000001110111100011011101101011010000110011010122222112222222112211212121211111112222112212221112122121212211111221111111111111111111111", "positions_angstrom": [[0.085, 1.847, 6.502], [1.167, 8.31, 9.578], [5.733, 1.923, 9.164], [1.634, 4.872, 10.655], [9.48, 2.924, 5.871], [9.494, 8.159, 6.442], [8.336, 3.964, 6.498], [0.864, 8.942, 12.323], [6.788, 7.422, 6.212], [2.701, 3.772, 11.273], [6.844, 1.063, 9.94], [6.808, 4.256, 17.378], [6.843, 3.628, 5.923], [3.562, 7.597, 12.579], [4.915, 7.542, 11.611], [3.63, 4.538, 12.362], [5.96, 8.502, 12.365], [10.008, 9.787, 12.404], [8.656, 5.58, 6.393], [5.158, 5.417, 14.329], [0.212, 9.227, 6.793], [0.041, 4.757, 10.6], [4.4, 2.756, 8.769], [8.048, 6.966, 11.022], [8.275, 7.118, 6.874], [8.962, 6.816, 9.756], [1.653, 9.128, 10.896], [4.267, 8.167, 5.43], [3.259, 9.254, 6.181], [3.869, 7.798, 8.549], [1.657, 8.867, 6.07], [5.261, 3.991, 6.184], [7.788, 1.702, 13.877], [5.54, 6.023, 11.701], [0.655, 7.36, 12.722], [4.216, 2.88, 5.559], [7.916, 4.097, 18.654], [4.823, 0.136, 15.078], [5.165, 4.915, 12.816], [3.644, 3.302, 10.05], [1.594, 2.156, 5.953], [10.28, 0.24, 6.306], [2.362, 7.375, 8.977], [4.62, 7.874, 10.019], [4.362, 9.168, 14.515], [8.092, 7.309, 8.494], [8.348, 1.643, 9.656], [1.988, 2.624, 12.09], [6.68, 1.202, 11.592], [3.715, 9.208, 7.751], [6.433, 1.934, 13.036], [10.29, 7.687, 10.161], [5.203, 6.975, 6.11], [5.998, 3.479, 12.729], [8.313, 3.641, 8.078], [8.974, 7.128, 14.003], [10.057, 6.234, 13.186], [0.012, 2.103, 8.103], [9.78, 5.465, 9.364], [4.516, 6.73, 7.549], [3.172, 1.799, 6.23], [5.078, 5.465, 5.484], [3.427, 1.845, 7.841], [9.812, 5.159, 11.989], [10.092, 3.232, 10.316], [3.462, 0.288, 5.673], [4.916, 3.97, 7.796], [6.21, 10.312, 15.832], [6.932, 10.01, 9.675], [9.313, 2.744, 8.972], [3.08, 8.345, 13.95], [0.502, 9.185, 8.411], [10.368, 4.626, 19.293], [4.234, 4.334, 22.563], [1.758, 2.579, 24.32], [4.566, 6.084, 24.374], [9.816, 2.576, 24.375], [1.758, 6.081, 24.321], [5.592, 9.601, 20.54], [0.271, 4.104, 15.938], [3.124, 9.58, 22.847], [7.006, 9.582, 24.319], [5.712, 7.83, 23.949], [0.46, 4.326, 23.95], [4.234, 0.832, 22.563], [1.706, 7.831, 22.362], [0.459, 7.827, 23.949], [5.547, 6.06, 20.278], [0.127, 0.814, 18.779], [0.462, 0.827, 23.95], [8.374, 9.58, 22.847], [3.562, 0.769, 15.874], [0.425, 2.523, 20.557], [9.486, 0.828, 22.562], [4.15, 2.518, 19.094], [6.957, 7.827, 22.362], [2.462, 7.508, 15.186], [1.758, 9.579, 24.32], [0.358, 9.569, 20.478], [7.008, 6.082, 24.322], [5.35, 0.857, 18.686], [2.925, 9.622, 20.703], [6.611, 4.432, 20.339], [6.981, 3.136, 16.281], [5.583, 2.646, 20.515], [1.615, 7.962, 20.143], [1.599, 4.246, 20.247], [3.123, 6.083, 22.848], [5.709, 0.83, 23.95], [4.566, 9.58, 24.374], [7.004, 2.579, 24.319], [4.206, 9.657, 19.023], [9.479, 2.599, 19.161], [9.817, 6.078, 24.372], [1.706, 4.33, 22.364], [0.255, 5.304, 14.311], [8.373, 2.577, 22.848], [8.374, 6.078, 22.847], [4.564, 2.583, 24.375], [8.124, 0.845, 18.638], [2.928, 2.488, 20.759], [9.911, 5.845, 16.815], [9.484, 4.326, 22.563], [8.123, 2.531, 20.72], [3.124, 2.582, 22.847], [6.956, 0.829, 22.363], [0.697, 2.282, 14.989], [5.709, 4.331, 23.951], [9.432, 9.512, 19.004], [6.954, 4.331, 22.364], [8.108, 6.033, 20.567], [1.706, 0.832, 22.362], [9.485, 7.829, 22.56], [9.015, 6.11, 18.598], [5.315, 8.124, 18.496], [-0.022, 7.531, 19.005], [6.774, 0.831, 20.222], [7.043, 5.82, 17.118], [4.235, 7.832, 22.561], [9.816, 9.577, 24.374], [1.508, 0.802, 20.294], [2.806, 3.979, 18.74], [6.586, 7.818, 20.098], [8.14, 9.64, 20.636], [1.254, 0.832, 16.706], [2.586, 8.423, 18.464], [3.764, 6.12, 17.532], [2.378, 6.119, 20.579], [2.78, 0.922, 18.649], [8.036, 7.967, 18.618], [7.876, 9.128, 11.493], [10.024, 9.655, 16.756], [5.437, 3.997, 18.257], [6.574, 7.436, 15.044], [5.173, 1.202, 13.828], [8.001, 1.168, 16.176], [0.23, 7.638, 15.696], [1.884, 9.429, 13.526], [3.232, 3.065, 14.47], [2.064, 4.398, 16.312], [9.855, 2.674, 17.152], [10.175, 1.867, 12.62]]}, "notes_on_the_results": {"known_limit": "Where our DFT code holds a lanthanide's 4f shell in the core, it uses pslibrary's PAW files with an added f projector. That projector was set by agreement with VASP, so a repeat in VASP isn't wholly independent. "}, "run_times": ["melt and quench of 2 cells with the learned potential PET-MAD, 64 runs (162 atoms): 2,136 to 4,537 s each on 4 vCPUs (AMD EPYC, Intel Xeon).", "r²SCAN relaxation in our DFT code, 128 runs (162 atoms): 134 to 1,223 s each on 16 vCPUs (AMD EPYC, Intel Xeon).", "HSE06 single point in our DFT code, 4 runs (162 atoms): 414 to 756 s each on 16 vCPUs (AMD EPYC, Intel Xeon)."]}